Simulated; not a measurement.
{"formula": "Ba2Sr3Ge3Si4", "space_group": "P-62m", "property": "optical response and colour of a metal", "method": {"name": "r²SCAN", "program": "dft", "known_error": "In our tests on 21 metals, its reflectance near 633 nm missed the measured one by 4 percentage points in the median, but by 19 to 28 in copper, TiN and AuAl₂, and in an earlier test by 38 in VN."}, "notes": ["The spectrum is that of independent particles, without local fields or spin–orbit coupling. The free electrons' damping isn't calculated, but taken as 0.1 eV. The transitions between bands are smeared by 0.1 eV, and their lifetimes, which would smooth peaks and dips, are left out.", "A reflectance is a flat surface's at normal incidence, and the colour is that of its mirror reflection in daylight. They and ε are means over polarisations. The film is free-standing and has that mean ε, and the sunlight is AM1.5G. The sphere is far smaller than the wavelength, and a value for a range is a mean over photon energy. The dip is the lowest clear local minimum from 390 to 750 nm, and its place is only rough.", "The lowest plasmon is taken as the first energy at which ε₁ rises through zero with an ε₂ under 2, or under 5 if that zero is sharp. The strongest peak of energy loss can lie far higher. Over 8 eV ε₁ often grazes zero, so the plasmon can be many eV wide, and another zero could have counted. Its energy hasn't been tested against measurement."], "caution": "Some of these results are doubtful; see the notes after them.", "values": {"unscreened_plasma_energy_of_free_electrons_eV": 2.26, "least_unscreened_plasma_energy_over_polarisations_eV": 0.83, "polarisation_of_plasmon_and_onset": "along c", "lowest_plasmon_eV": 12.05, "interband_onset_eV": null, "reflectance_percent": {"450 nm": 47, "550 nm": 40, "633 nm": 34, "650 nm": 34}, "permittivity_at_633_nm": {"ε1": 10, "ε2": 8.0}, "dip_in_reflectance": {"wavelength_nm": 630, "reflectance_percent": 34}, "interband_ε2": {"0.5 eV": 18, "0.75 eV": 17, "1 eV": 7.6, "1.25 eV": 7.6, "1.5 eV": 12, "2 eV": 8.1, "3 eV": 17, "5 eV": 7.3}, "colour_CIELAB": {"L*": 69, "a*": -2, "b*": -8, "C*": 9}, "sunlight_absorbed_by_an_opaque_piece_percent": 59, "daylight_through_a_10_nm_film_percent": 35, "width_of_hyperbolic_range_eV": 0.22, "absorption_of_a_small_sphere_in_water_um2_per_um3": {"400 to 700 nm": 10, "700 to 1350 nm": 5.8}, "mean_interband_ε2_from_800_to_2500_nm": 13}, "structure": {"cell": {"a": 9.454, "c": 4.216}, "sites": [["Ba", "2c", "1/3", "2/3", 0], ["Sr", "3g", 0.2562, 0, 0.5], ["Ge", "3g", 0.5961, 0, 0.5], ["Si", "1a", 0, 0, 0], ["Si", "3f", 0.744, 0, 0]], "relaxed_in": "r²SCAN", "starting_structure": "a calculated one, made by putting other elements into a structure from the Materials Project or the Crystallography Open Database and relaxing it with the learned potential PET-OMat"}, "ground_state": {"method": "r²SCAN", "program": "dft", "energy_above_hull_meV_per_atom": 2, "magnetic_order": "none"}, "notes_on_the_results": {"notes": ["The free electrons' plasma energy is 2.26 eV (0.8 across c and 3.7 along c). The plasmon is given for light polarised along c, where the crystal conducts best. That polarisation's ε₁ first rises through zero at 0.90 eV, but with an ε₂ of 7.0 that is too damped to count as a plasmon. The lowest zero that is sharp, or has little loss, is the plasmon at 12.05 eV.", "Up to 8 eV, the mean ε₂ of the transitions between bands has local peaks of 24 at 0.6 eV, 12 at 1.5 eV and 19 at 2.8 eV. For light polarised along c, the ε₂ of the transitions between bands is already over 1 at 0.3 eV, the lowest energy that is looked at, so no onset is given. A clear window, in which it stays under 1 just above the plasmon, is looked for only where the plasmon lies under 5 eV.", "At 633 nm, depending on the polarisation, it reflects 37% across c and 28% along c, a contrast of 10 points by the unrounded values.", "Between 0.5 and 5 eV, a small sphere of it in water absorbs with its most prominent peak at 0.90 eV, where its cross-section for each volume is 7.7 μm² per μm³ and ε is 0.16 + 6.9i for the polarisation that absorbs most. By 5 eV that cross-section has risen further, to 74. The sphere's plasmon needs ε₁ near −3.5 and a small ε₂.", "From 0.3 eV, the lowest energy that is looked at, to 0.52 eV the crystal is hyperbolic: ε₁ is negative for one polarisation and positive for another, and in both larger in size than ε₂. The loss matters least at 0.39 eV, where ε is 28 + 18i across c and −68 + 25i along c. Its upper end is set by the positive ε₁, and just beyond it ε is 28 + 29i across c.", "Its free electrons move almost only along one direction. Such a metal often opens a gap by a Peierls distortion, which needs a larger cell or less symmetry than the relaxation allows."]}, "run_times": {"this_property": ["r²SCAN single point with independent-particle optics (12 atoms, 250 k-points, 115 empty bands, k·p interpolation between the k-points): 54 min on 4 vCPUs (AMD EPYC)."]}}